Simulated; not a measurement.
{"formula": "Ti3SiC2", "space_group": "P6_3/mmc", "property": "the elastic constants, and the bulk, shear and Young's moduli", "method": {"name": "small strains, starting from the crystal as relaxed in rev-vdW-DF2", "program": "VASP 6.6.1", "run_in": "rev-vdW-DF2", "as_run": ["VASP strained the relaxed crystal, in rev-vdW-DF2."], "in_general": "The cell is strained slightly along each independent direction, its atoms are relaxed, and the elastic constants are read from the stresses, in the ground state's own method and magnetic order. The moduli are Hill's means for a dense polycrystal at 0 K. They say how a perfect crystal gives at first, and nothing of when it yields or breaks. Our DFT code, VASP or ABINIT gives the forces and stresses, and our own scripts fit the constants to them. Outside our DFT code they also relax the atoms, and they correct VASP's stress for its cutoff."}, "notes": ["VASP strained the relaxed crystal, in rev-vdW-DF2."], "values": {"bulk_modulus_in_GPa": 189, "shear_modulus_in_GPa": 143, "Young's_modulus_in_GPa": 343}, "structure": {"cell": {"a": 3.063, "c": 17.643}, "sites": [["Ti", "2a", 0, 0, 0], ["Ti", "4f", "1/3", "2/3", 0.135], ["Si", "2b", 0, 0, 0.25], ["C", "4f", "1/3", "2/3", 0.5723]], "relaxed_in": "rev-vdW-DF2", "starting_structure": "a measured one from the Crystallography Open Database"}, "notes_on_the_results": {"notes": ["Elastic constants in GPa (atoms relaxed under strains of about 2%, x along a and y in the plane of a and b): C₁₁ = 372, C₁₂ = 90.9, C₁₃ = 106, C₃₃ = 358, C₄₄ = 156.", "A polycrystal, by Hill's mean: bulk modulus 189 GPa, shear modulus 143 GPa, Young's modulus 343 GPa, Poisson's ratio 0.20."]}, "run_times": {"this_calculation": ["The learned potential PET-OMat, finite-difference Hessian to precondition DFT's relaxation, 4 runs (12 atoms): 9 to 11 s each on 4 vCPUs (Intel Xeon), summing to 40 s.", "VASP, rev-vdW-DF2 relaxation in a fixed cell for the elastic constants, 4 runs (12 atoms, 1,444 k-points): from 8.7 min (2 steps) to 36 min (3 steps) on 16 vCPUs, summing to 73 min.", "Together these used 20 vCPU-hours."]}}